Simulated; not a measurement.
{"formula": "Co8Ni3", "space_group": "C2/m", "property": "orbital make-up of the electronic states", "method": {"name": "r²SCAN, with Löwdin's projections of the states", "program": "our DFT code", "known_error": "In our tests on 61 crystals, our DFT code and VASP agreed within 0.05 eV on a centre and 1 point on a share nine times in ten, but another choice of orbitals often changes a share by 10 to 60% of itself, and typically moves a centre by 0.1 eV, or by 0.3 for an early metal's d and 0.7 for a metal's p."}, "notes": ["Our DFT code projects the states on free atoms' orbitals, made orthogonal by Löwdin's method, and our own script averages over energy, so counts and shares are approximate.", "A shell's centre is the mean energy of the middle 80% of its filled states, over all its element's atoms, and its marks are the means around their 10% and 90% points. Its count includes its share of the bonds, so a formally empty shell has one too.", "Energies are from the Fermi level, and states are counted down to −12 eV. A shell may have gaps between its marks, so its centre is a mean and needn't be a level. Weight in a distant band can pull a mark far out, and the centre too.", "Densities of states are of both spins, and are converged to about 5%, except beside narrow peaks and in dips. Those at the Fermi level are averaged over about 0.1 eV, so beside a steep edge they take in its tail.", "The rest of the states lies in shells that aren't named, such as most elements' outer s, or in no orbital, as between the atoms. Most metals' empty p shells aren't projected on, so their neighbours' counts and shares take in part of that weight.", "The remaining notes are on the crystal's structure and ground state.", "r²SCAN puts the magnetic metals Cr, Fe and Co too low in energy beside many of their compounds, so one that has been made can seem unstable, most of all where that element is among its competing phases.", "r²SCAN can give a metal moments that are too large, or that the real one lacks, and can choose the wrong order."], "structure": {"cell": {"a": 7.753, "b": 3.534, "c": 8.907, "beta": 105.88}, "sites": [["Co", "4i", 0.1819, 0, 0.2733], ["Co", "4i", 0.2726, 0, 0.9088], ["Co", "4i", 0.3627, 0, 0.5452], ["Co", "4i", 0.4536, 0, 0.1819], ["Ni", "2a", 0, 0, 0], ["Ni", "4i", 0.0902, 0, 0.6353]], "relaxed_in": "r²SCAN", "starting_structure": "a calculated one from the Alexandria database"}, "values": {"filled_shells": {"Co 3d": {"electrons_per_atom": 7.7, "centre_eV": -2.95, "lower_mark_eV": -5.1, "upper_mark_eV": -1.0}, "Ni 3d": {"electrons_per_atom": 8.8, "centre_eV": -2.34, "lower_mark_eV": -4.4, "upper_mark_eV": -0.9}}, "states_at_the_fermi_level_per_eV_per_atom": 0.75, "mean_states_per_eV_per_atom_in_ranges_from_the_fermi_level": {"−1.5 to 0 eV": 1.25, "−0.3 to 0 eV": 0.85, "0 to 0.3 eV": 0.76, "0 to 1.5 eV": 1.09}, "shares_at_the_fermi_level_percent": {"Co 3d": 66, "Ni 3d": 22, "the rest": 12}, "states_at_the_fermi_level_per_eV_per_atom_of_its_element": {"Co 3d": 0.68, "Ni 3d": 0.61}}, "ground_state": {"method": "r²SCAN", "program": "our DFT code", "energy_above_hull_meV_per_atom": 22, "magnetic_order": "ferromagnetic"}, "notes_on_the_results": {"notes": ["Within 1.5 eV of the Fermi level the density of states, per eV and atom and averaged over about 0.1 eV, is highest (2.64) at −1.45 eV. Within 1.5 eV of the Fermi level it is lowest (0.41) at the upper end of that range."]}, "run_times": {"this_property": ["Our DFT code, r²SCAN single point with density of states (11 atoms, 11×11×11 k-mesh, 21×21×21 k-mesh for the density of states, spin-polarised): 5.6 min on 16 vCPUs (AMD EPYC)."]}}